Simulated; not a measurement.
{"material": "β-Ga₂O₃/β-Al₀.₇₅Ga₁.₂₅O₃ on β-Ga₂O₃(010)", "family": "junctions of β-Ga₂O₃'s alloys", "design": {"substrate": "beta-Ga2O3", "face": "010", "first": "beta-Ga2O3", "second": "beta-Al0.75Ga1.25O3"}, "junction": "β-Ga₂O₃/β-Al₀.₇₅Ga₁.₂₅O₃ on β-Ga₂O₃(010)", "structure": "β-gallia", "substrate": "β-Ga₂O₃", "face": "(010)", "method": {"program": "dft", "version": "0.2.0 for most permittivities and relaxations of superlattices", "settings": "PAW at 520 eV. Each layer is relaxed in r²SCAN as a strained bulk crystal. Its band edges are those of a dielectric-dependent hybrid, which is PBE0 with its share of exact exchange set once to the inverse of the layer's electronic permittivity in r²SCAN. r²SCAN adds the shifts from a finer k-mesh and from spin–orbit coupling. The potentials at the atoms of an r²SCAN superlattice line up the two layers, whose middles are held while the interfaces relax, and the barriers are the mean of its two interfaces'."}, "check_against_measurements": {"summary": "The barrier for electrons was compared with 10 measured junctions of β-(Al,Ga)₂O₃ on β-Ga₂O₃ (Bhuiyan et al., 2020, 2021 and 2023; Wakabayashi et al., 2018), each a valence offset from photoemission plus measured gaps, with up to 52% Al, which was rounded to eighths. Its mean error was 0.07 eV in a value and 0.12 eV in a change between two junctions, but nine of the ten come from one laboratory and are uncertain by 0.15 to 0.2 eV, and four are on (100), which isn't offered here since its calculated value depends by up to 0.2 eV on where the alloy's cell is cut. The barrier for holes, on which the type of alignment rests, failed its check, and the face's effect, alloys with In or more Al, other substrates and the gaps are unchecked.", "properties": {"barrier for electrons": {"bar": "met", "least_change_taken_as_resolved": "0.2 eV"}}, "failed": {"barrier for holes": "an error in a change of 0.133 eV, against a bar of 0.06 and 0.125 for predicting no change"}}, "warnings": "An alloy is one small ordered cell, the interfaces are undoped, and the atoms don't vibrate. Whether a layer could be grown, or would relax its strain, separate or take another structure, is untested.", "definitions": "The barrier for electrons is the second layer's conduction edge less the first's, and that for holes is the first's valence edge less the second's. Of the four methods, the last is the result, and the only one that the check against measurements speaks of. The substrate only sets the lattice in the plane. Strain is positive under tension, against a lattice that in an alloy is interpolated linearly between calculated ones.", "barriers_from_the_first_layer_into_the_second_eV": {"r²SCAN": {"electrons": 0.689, "holes": -0.207}, "HSE06": {"electrons": 0.655, "holes": -0.174}, "dielectric-dependent hybrid": {"electrons": 0.748, "holes": -0.008}, "that hybrid with spin–orbit coupling": {"electrons": 0.748, "holes": -0.008}}, "calculated_alignment": "between straddling and staggered, as one barrier is under 0.1 eV", "layers": [{"material": "β-Ga₂O₃", "is_an_ordered_model_of_an_alloy": false, "strains_along_the_cell_vectors_in_the_plane_percent": [0.0, 0.0], "principal_strains_in_the_plane_percent": [0.0, 0.0], "strain_along_the_growth_percent": -0.0, "mean_bonds_A": {"Ga–O": 1.998, "Ga–O in tetrahedra": 1.844}, "electronic_permittivity_r2scan": 3.77, "share_of_exact_exchange": 0.265, "orbitals_of_the_edges_r2scan": {"valence": {"O 2p": 0.986, "Ga 4p": 0.005, "Ga 3d": 0.007}, "conduction": {"O 2s": 0.318, "O 2p": 0.009, "Ga 4s": 0.66, "Ga 4p": 0.012}}, "gap_eV": {"r²SCAN": 3.023, "HSE06": 4.17, "dielectric-dependent hybrid": 5.04, "that hybrid with spin–orbit coupling": 5.041}, "structure_before_relaxing_A": {"symbols": ["O", "O", "O", "O", "O", "O", "O", "O", "O", "O", "O", "O", "Ga", "Ga", "Ga", "Ga", "Ga", "Ga", "Ga", "Ga"], "cell": [[5.809, 0.0, 0.0], [-2.925066, 11.899769, 0.0], [0.0, 0.0, 3.039]], "positions": [[0.156354, 1.963462, 0.0], [2.764431, 2.05866, 0.0], [0.04208, 5.902285, 0.0], [2.841854, 5.997484, 0.0], [0.119503, 9.841109, 0.0], [2.72758, 9.936307, 0.0], [4.304387, 0.047599, 1.5195], [1.582036, 3.891225, 1.5195], [4.190113, 3.986423, 1.5195], [-1.306179, 7.913346, 1.5195], [1.301898, 8.008545, 1.5195], [-1.420453, 11.85217, 1.5195], [2.990452, 4.045922, 0.0], [-0.106518, 7.853848, 0.0], [1.356015, 1.903963, 1.5195], [1.527919, 9.995806, 1.5195], [4.354899, 1.070979, 0.0], [-1.470965, 10.82879, 0.0], [-0.008432, 4.878905, 1.5195], [2.892366, 7.020864, 1.5195]]}, "structure_after_relaxing_A": {"symbols": ["O", "O", "O", "O", "O", "O", "O", "O", "O", "O", "O", "O", "Ga", "Ga", "Ga", "Ga", "Ga", "Ga", "Ga", "Ga"], "cell": [[5.809, 0.0, 0.0], [-2.925066, 11.899769, 0.0], [0.0, 0.0, 3.038931]], "positions": [[0.15384, 1.95406, 0.0], [2.766487, 2.062662, 0.0], [0.036774, 5.905395, 0.0], [2.84716, 5.994374, 0.0], [0.117447, 9.837107, 0.0], [2.730094, 9.945709, 0.0], [4.309693, 0.04449, 1.519465], [1.57998, 3.887223, 1.519465], [4.192627, 3.995825, 1.519465], [-1.308693, 7.903944, 1.519465], [1.303954, 8.012546, 1.519465], [-1.425759, 11.855279, 1.519465], [2.983887, 4.061075, 0.0], [-0.099953, 7.838694, 0.0], [1.36258, 1.88881, 1.519465], [1.521354, 10.01096, 1.519465], [4.352297, 1.077577, 0.0], [-1.468363, 10.822192, 0.0], [-0.00583, 4.872308, 1.519465], [2.889764, 7.027461, 1.519465]]}}, {"material": "β-Al₀.₇₅Ga₁.₂₅O₃", "is_an_ordered_model_of_an_alloy": true, "strains_along_the_cell_vectors_in_the_plane_percent": [1.24, 1.39], "principal_strains_in_the_plane_percent": [1.22, 1.45], "strain_along_the_growth_percent": -1.25, "mean_bonds_A": {"Al–O": 1.943, "Ga–O": 1.996, "Ga–O in tetrahedra": 1.851}, "electronic_permittivity_r2scan": 3.47, "share_of_exact_exchange": 0.288, "orbitals_of_the_edges_r2scan": {"valence": {"O 2p": 0.985, "Ga 4p": 0.005}, "conduction": {"O 2s": 0.302, "O 2p": 0.054, "Al 3s": 0.13, "Ga 4s": 0.495, "Ga 4p": 0.018}}, "gap_eV": {"r²SCAN": 3.505, "HSE06": 4.651, "dielectric-dependent hybrid": 5.781, "that hybrid with spin–orbit coupling": 5.781}, "structure_before_relaxing_A": {"symbols": ["O", "O", "O", "O", "O", "O", "O", "O", "O", "O", "O", "O", "Al", "Al", "Al", "Ga", "Ga", "Ga", "Ga", "Ga"], "cell": [[5.809, 0.0, 0.0], [-2.925066, 11.899769, 0.0], [0.0, 0.0, 2.967325]], "positions": [[0.156354, 1.963462, 0.0], [2.764431, 2.05866, 0.0], [0.04208, 5.902285, 0.0], [2.841854, 5.997484, 0.0], [0.119503, 9.841109, 0.0], [2.72758, 9.936307, 0.0], [4.304387, 0.047599, 1.483662], [1.582036, 3.891225, 1.483662], [4.190113, 3.986423, 1.483662], [-1.306179, 7.913346, 1.483662], [1.301898, 8.008545, 1.483662], [-1.420453, 11.85217, 1.483662], [2.990452, 4.045922, 0.0], [-0.106518, 7.853848, 0.0], [1.356015, 1.903963, 1.483662], [1.527919, 9.995806, 1.483662], [4.354899, 1.070979, 0.0], [-1.470965, 10.82879, 0.0], [-0.008432, 4.878905, 1.483662], [2.892366, 7.020864, 1.483662]]}, "structure_after_relaxing_A": {"symbols": ["O", "O", "O", "O", "O", "O", "O", "O", "O", "O", "O", "O", "Al", "Al", "Al", "Ga", "Ga", "Ga", "Ga", "Ga"], "cell": [[5.809, 0.0, 0.0], [-2.925066, 11.899769, 0.0], [0.0, 0.0, 2.95376]], "positions": [[0.21836, 1.962715, 0.0], [2.754704, 2.111545, -0.0], [0.033759, 5.935364, -0.0], [2.833933, 5.91884, 0.0], [0.085036, 9.783703, 0.0], [2.744145, 9.946777, -0.0], [4.305986, 0.058262, 1.47688], [1.589529, 3.864084, 1.47688], [4.138182, 4.002829, 1.47688], [-1.268801, 7.844284, 1.47688], [1.271935, 7.977441, 1.47688], [-1.406892, 11.941722, 1.47688], [2.953981, 4.054633, -0.0], [-0.094406, 7.811038, 0.0], [1.396392, 1.922382, 1.47688], [1.501408, 10.006443, 1.47688], [4.375224, 1.144055, -0.0], [-1.46109, 10.853336, -0.0], [-0.026263, 4.848927, 1.47688], [2.89422, 7.009311, 1.47688]]}}], "superlattice": {"thicknesses_A": {"β-Al₀.₇₅Ga₁.₂₅O₃": 10.3, "β-Ga₂O₃": 10.6}, "atoms_held": [2, 5, 9, 12, 16, 19, 22, 25, 29, 32, 36, 39, 44, 47, 50, 53, 58, 61, 64, 67, 71, 74, 78, 81, 85, 88, 93, 96, 100, 103, 107, 110, 113, 116, 121, 124, 127, 130, 135, 138], "structure_before_relaxing_A": {"symbols": ["O", "O", "O", "O", "O", "O", "O", "O", "O", "O", "O", "O", "O", "O", "O", "O", "O", "O", "O", "O", "O", "O", "O", "O", "O", "O", "O", "O", "O", "O", "O", "O", "O", "O", "O", "O", "O", "O", "O", "O", "O", "O", "Al", "Al", "Al", "Al", "Al", "Al", "Al", "Al", "Al", "Al", "Ga", "Ga", "Ga", "Ga", "Ga", "Ga", "Ga", "Ga", "Ga", "Ga", "Ga", "Ga", "Ga", "Ga", "Ga", "Ga", "Ga", "Ga", "O", "O", "O", "O", "O", "O", "O", "O", "O", "O", "O", "O", "O", "O", "O", "O", "O", "O", "O", "O", "O", "O", "O", "O", "O", "O", "O", "O", "O", "O", "O", "O", "O", "O", "O", "O", "O", "O", "O", "O", "O", "O", "Ga", "Ga", "Ga", "Ga", "Ga", "Ga", "Ga", "Ga", "Ga", "Ga", "Ga", "Ga", "Ga", "Ga", "Ga", "Ga", "Ga", "Ga", "Ga", "Ga", "Ga", "Ga", "Ga", "Ga", "Ga", "Ga", "Ga", "Ga"], "cell": [[5.809, 0.0, 0.0], [-2.925066, 11.899769, 0.0], [0.0, 0.0, 20.974418]], "positions": [[0.21836, 1.962715, 0.0], [0.21836, 1.962715, 2.95376], [0.21836, 1.962715, 5.90752], [0.21836, 1.962715, 8.86128], [2.754704, 2.111545, 2.95376], [2.754704, 2.111545, 5.90752], [2.754704, 2.111545, 8.86128], [0.033759, 5.935364, 0.0], [0.033759, 5.935364, 2.95376], [0.033759, 5.935364, 5.90752], [0.033759, 5.935364, 8.86128], [2.833933, 5.91884, 2.95376], [2.833933, 5.91884, 5.90752], [2.833933, 5.91884, 8.86128], [0.085036, 9.783703, 0.0], [0.085036, 9.783703, 2.95376], [0.085036, 9.783703, 5.90752], [0.085036, 9.783703, 8.86128], [2.744145, 9.946777, 2.95376], [2.744145, 9.946777, 5.90752], [2.744145, 9.946777, 8.86128], [4.305986, 0.058262, 1.47688], [4.305986, 0.058262, 4.43064], [4.305986, 0.058262, 7.3844], [1.589529, 3.864084, 1.47688], [1.589529, 3.864084, 4.43064], [1.589529, 3.864084, 7.3844], [1.589529, 3.864084, 10.33816], [4.138182, 4.002829, 1.47688], [4.138182, 4.002829, 4.43064], [4.138182, 4.002829, 7.3844], [-1.268801, 7.844284, 1.47688], [-1.268801, 7.844284, 4.43064], [-1.268801, 7.844284, 7.3844], [-1.268801, 7.844284, 10.33816], [1.271935, 7.977441, 1.47688], [1.271935, 7.977441, 4.43064], [1.271935, 7.977441, 7.3844], [1.518174, 0.041953, 1.47688], [1.518174, 0.041953, 4.43064], [1.518174, 0.041953, 7.3844], [1.518174, 0.041953, 10.33816], [2.953981, 4.054633, 0.0], [2.953981, 4.054633, 2.95376], [2.953981, 4.054633, 5.90752], [2.953981, 4.054633, 8.86128], [-0.094406, 7.811038, 2.95376], [-0.094406, 7.811038, 5.90752], [-0.094406, 7.811038, 8.86128], [1.396392, 1.922382, 1.47688], [1.396392, 1.922382, 4.43064], [1.396392, 1.922382, 7.3844], [1.501408, 10.006443, 1.47688], [1.501408, 10.006443, 4.43064], [1.501408, 10.006443, 7.3844], [1.501408, 10.006443, 10.33816], [4.375224, 1.144055, 0.0], [4.375224, 1.144055, 2.95376], [4.375224, 1.144055, 5.90752], [4.375224, 1.144055, 8.86128], [-1.46109, 10.853336, 2.95376], [-1.46109, 10.853336, 5.90752], [-1.46109, 10.853336, 8.86128], [-0.026263, 4.848927, 1.47688], [-0.026263, 4.848927, 4.43064], [-0.026263, 4.848927, 7.3844], [2.89422, 7.009311, 1.47688], [2.89422, 7.009311, 4.43064], [2.89422, 7.009311, 7.3844], [2.89422, 7.009311, 10.33816], [0.15384, 1.95406, 11.857626], [0.15384, 1.95406, 14.896557], [0.15384, 1.95406, 17.935488], [2.766487, 2.062662, 11.857626], [2.766487, 2.062662, 14.896557], [2.766487, 2.062662, 17.935488], [2.766487, 2.062662, 0.0], [0.036774, 5.905395, 11.857626], [0.036774, 5.905395, 14.896557], [0.036774, 5.905395, 17.935488], [2.84716, 5.994374, 11.857626], [2.84716, 5.994374, 14.896557], [2.84716, 5.994374, 17.935488], [2.84716, 5.994374, 0.0], [0.117447, 9.837107, 11.857626], [0.117447, 9.837107, 14.896557], [0.117447, 9.837107, 17.935488], [2.730094, 9.945709, 11.857626], [2.730094, 9.945709, 14.896557], [2.730094, 9.945709, 17.935488], [2.730094, 9.945709, 0.0], [4.309693, 0.04449, 10.33816], [4.309693, 0.04449, 13.377091], [4.309693, 0.04449, 16.416022], [4.309693, 0.04449, 19.454953], [1.57998, 3.887223, 13.377091], [1.57998, 3.887223, 16.416022], [1.57998, 3.887223, 19.454953], [4.192627, 3.995825, 10.33816], [4.192627, 3.995825, 13.377091], [4.192627, 3.995825, 16.416022], [4.192627, 3.995825, 19.454953], [-1.308693, 7.903944, 13.377091], [-1.308693, 7.903944, 16.416022], [-1.308693, 7.903944, 19.454953], [1.303954, 8.012546, 10.33816], [1.303954, 8.012546, 13.377091], [1.303954, 8.012546, 16.416022], [1.303954, 8.012546, 19.454953], [-1.425759, 11.855279, 13.377091], [-1.425759, 11.855279, 16.416022], [-1.425759, 11.855279, 19.454953], [2.983887, 4.061075, 11.857626], [2.983887, 4.061075, 14.896557], [2.983887, 4.061075, 17.935488], [-0.099953, 7.838694, 11.857626], [-0.099953, 7.838694, 14.896557], [-0.099953, 7.838694, 17.935488], [-0.099953, 7.838694, 0.0], [1.36258, 1.88881, 10.33816], [1.36258, 1.88881, 13.377091], [1.36258, 1.88881, 16.416022], [1.36258, 1.88881, 19.454953], [1.521354, 10.01096, 13.377091], [1.521354, 10.01096, 16.416022], [1.521354, 10.01096, 19.454953], [4.352297, 1.077577, 11.857626], [4.352297, 1.077577, 14.896557], [4.352297, 1.077577, 17.935488], [-1.468363, 10.822192, 11.857626], [-1.468363, 10.822192, 14.896557], [-1.468363, 10.822192, 17.935488], [-1.468363, 10.822192, 0.0], [-0.00583, 4.872308, 10.33816], [-0.00583, 4.872308, 13.377091], [-0.00583, 4.872308, 16.416022], [-0.00583, 4.872308, 19.454953], [2.889764, 7.027461, 13.377091], [2.889764, 7.027461, 16.416022], [2.889764, 7.027461, 19.454953]]}, "structure_after_relaxing_A": {"symbols": ["O", "O", "O", "O", "O", "O", "O", "O", "O", "O", "O", "O", "O", "O", "O", "O", "O", "O", "O", "O", "O", "O", "O", "O", "O", "O", "O", "O", "O", "O", "O", "O", "O", "O", "O", "O", "O", "O", "O", "O", "O", "O", "Al", "Al", "Al", "Al", "Al", "Al", "Al", "Al", "Al", "Al", "Ga", "Ga", "Ga", "Ga", "Ga", "Ga", "Ga", "Ga", "Ga", "Ga", "Ga", "Ga", "Ga", "Ga", "Ga", "Ga", "Ga", "Ga", "O", "O", "O", "O", "O", "O", "O", "O", "O", "O", "O", "O", "O", "O", "O", "O", "O", "O", "O", "O", "O", "O", "O", "O", "O", "O", "O", "O", "O", "O", "O", "O", "O", "O", "O", "O", "O", "O", "O", "O", "O", "O", "Ga", "Ga", "Ga", "Ga", "Ga", "Ga", "Ga", "Ga", "Ga", "Ga", "Ga", "Ga", "Ga", "Ga", "Ga", "Ga", "Ga", "Ga", "Ga", "Ga", "Ga", "Ga", "Ga", "Ga", "Ga", "Ga", "Ga", "Ga"], "cell": [[5.809, 0.0, 0.0], [-2.925066, 11.899769, 0.0], [0.0, 0.0, 20.974418]], "positions": [[0.187828, 1.958933, 0.036644], [0.219131, 1.959081, 2.955495], [0.21836, 1.962715, 5.90752], [0.185559, 1.959696, 8.808003], [2.755401, 2.107714, 2.955197], [2.754704, 2.111545, 5.90752], [2.767636, 2.113065, 8.817543], [0.033555, 5.896305, -0.024292], [0.031719, 5.932076, 2.947041], [0.033759, 5.935364, 5.90752], [0.037698, 5.949713, 8.865528], [2.826166, 5.911863, 2.956546], [2.833933, 5.91884, 5.90752], [2.836958, 5.923653, 8.868515], [0.107677, 9.834667, -0.02203], [0.087066, 9.788255, 2.954735], [0.085036, 9.783703, 5.90752], [0.090566, 9.782593, 8.862611], [2.743909, 9.960289, 2.952186], [2.744145, 9.946777, 5.90752], [2.734328, 9.944786, 8.869511], [4.304406, 0.052764, 1.468383], [4.305986, 0.058262, 4.43064], [4.299017, 0.047436, 7.379357], [1.589154, 3.86297, 1.474729], [1.589529, 3.864084, 4.43064], [1.589847, 3.869518, 7.379021], [1.592294, 3.899407, 10.309291], [4.128417, 4.013602, 1.478377], [4.138182, 4.002829, 4.43064], [4.138905, 4.016738, 7.375501], [-1.301383, 7.861256, 1.527026], [-1.268801, 7.844284, 4.43064], [-1.269372, 7.848269, 7.379127], [-1.288491, 7.872217, 10.299028], [1.288575, 7.989152, 1.516949], [1.271935, 7.977441, 4.43064], [1.272861, 7.975889, 7.378075], [1.516003, 0.03644, 1.461066], [1.518174, 0.041953, 4.43064], [1.516466, 0.032095, 7.393432], [1.505885, -0.030087, 10.372189], [2.952952, 4.0542, 1.9e-05], [2.952665, 4.051959, 2.957438], [2.953981, 4.054633, 5.90752], [2.955548, 4.057791, 8.844505], [-0.090097, 7.814016, 2.96835], [-0.094406, 7.811038, 5.90752], [-0.086852, 7.821691, 8.846843], [1.399644, 1.917056, 1.482863], [1.396392, 1.922382, 4.43064], [1.39981, 1.917132, 7.370719], [1.511023, 10.010027, 1.467973], [1.501408, 10.006443, 4.43064], [1.500861, 10.004458, 7.384736], [1.50851, 10.005079, 10.362104], [4.359414, 1.122474, -0.020559], [4.377094, 1.137333, 2.947798], [4.375224, 1.144055, 5.90752], [4.359416, 1.121425, 8.863263], [-1.457173, 10.855476, 2.948612], [-1.46109, 10.853336, 5.90752], [-1.463726, 10.828268, 8.863376], [-0.029068, 4.836249, 1.473724], [-0.026263, 4.848927, 4.43064], [-0.024015, 4.854512, 7.388741], [2.883993, 6.993191, 1.475773], [2.89422, 7.009311, 4.43064], [2.896403, 7.008341, 7.385219], [2.891083, 7.019213, 10.341902], [0.149253, 1.974502, 11.862305], [0.15384, 1.95406, 14.896557], [0.151301, 1.975391, 17.939595], [2.766583, 2.073418, 11.861187], [2.766487, 2.062662, 14.896557], [2.766225, 2.070199, 17.93712], [2.766887, 2.111922, 0.027429], [0.031314, 5.893579, 11.866415], [0.036774, 5.905395, 14.896557], [0.026773, 5.890338, 17.941043], [2.850203, 5.995734, 11.866718], [2.84716, 5.994374, 14.896557], [2.842172, 5.983069, 17.926365], [2.837587, 5.929738, -0.026405], [0.112399, 9.827824, 11.861749], [0.117447, 9.837107, 14.896557], [0.116865, 9.835099, 17.935419], [2.729708, 9.932562, 11.868861], [2.730094, 9.945709, 14.896557], [2.730009, 9.95013, 17.93049], [2.740653, 9.946896, -0.027448], [4.309217, 0.052762, 10.358574], [4.308762, 0.040824, 13.381435], [4.309693, 0.04449, 16.416022], [4.315035, 0.061657, 19.450752], [1.583332, 3.888792, 13.37878], [1.57998, 3.887223, 16.416022], [1.591934, 3.892274, 19.498615], [4.16897, 3.998139, 10.294916], [4.192909, 3.990724, 13.375481], [4.192627, 3.995825, 16.416022], [4.156962, 3.991753, 19.510527], [-1.309356, 7.905764, 13.373679], [-1.308693, 7.903944, 16.416022], [-1.322659, 7.890226, 19.450923], [1.287324, 7.992668, 10.30957], [1.29986, 8.009259, 13.375968], [1.303954, 8.012546, 16.416022], [1.302142, 8.005774, 19.45044], [-1.427434, 11.860643, 13.383161], [-1.425759, 11.855279, 16.416022], [-1.419306, 11.875126, 19.435077], [2.992109, 4.06703, 11.847353], [2.983887, 4.061075, 14.896557], [2.989315, 4.057656, 17.947352], [-0.11008, 7.824617, 11.845312], [-0.099953, 7.838694, 14.896557], [-0.10301, 7.829031, 17.940774], [-0.113675, 7.823839, -0.005267], [1.364023, 1.902517, 10.345448], [1.364183, 1.89637, 13.378298], [1.36258, 1.88881, 16.416022], [1.362655, 1.903697, 19.463737], [1.517691, 10.004023, 13.382727], [1.521354, 10.01096, 16.416022], [1.519517, 10.014163, 19.443295], [4.352066, 1.085431, 11.872766], [4.352297, 1.077577, 14.896557], [4.354474, 1.085073, 17.929336], [-1.472636, 10.818664, 11.873559], [-1.468363, 10.822192, 14.896557], [-1.466821, 10.821945, 17.93164], [-1.467695, 10.849638, -0.020309], [-0.017119, 4.867048, 10.344603], [-0.004967, 4.865529, 13.384007], [-0.00583, 4.872308, 16.416022], [-0.023442, 4.844731, 19.453523], [2.888202, 7.029919, 13.381525], [2.889764, 7.027461, 16.416022], [2.878752, 7.000933, 19.453806]]}}, "run_times": ["r²SCAN relaxation of a strained layer in the DFT code, 2 runs (20 atoms): 41 to 43 s each on 16 vCPUs (AMD EPYC, Intel Xeon).", "r²SCAN bands and permittivity of a strained layer in the DFT code, 2 runs (20 atoms): 255 to 545 s each on 16 vCPUs (AMD EPYC, Intel Xeon).", "r²SCAN, HSE06, dielectric-dependent hybrid and spin–orbit levels of a strained layer in the DFT code, 2 runs (20 atoms): 74 to 111 s each on 16 vCPUs (AMD EPYC, Intel Xeon).", "r²SCAN relaxation of the superlattice (140 atoms): 471 s on 16 vCPUs (AMD EPYC)."]}